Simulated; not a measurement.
{"formula": "BaBi4Cu3O12", "space_group": "Im-3", "property": "orbital make-up of the electronic states", "method": {"name": "r²SCAN+U (U = 3 eV on Cu), with Löwdin's projections of the states", "program": "our DFT code", "known_error": "In our tests on eleven compounds of Cr to Ni, VASP's U, which acts on other orbitals than our DFT code's, gave the d states 1 to 9 points more of the valence edge, in one made the lowest empty state another band's, and moved the d states' centre up by up to 0.4 eV and the anion's p down by up to 0.6 in the five where those were compared, while another choice of orbitals often changes a share by 10 to 60% of itself."}, "notes": ["Our DFT code projects the states on free atoms' orbitals, made orthogonal by Löwdin's method, and our own script averages over energy, so counts and shares are approximate.", "A shell's centre is the mean energy of the middle 80% of its filled states, over all its element's atoms, and its marks are the means around their 10% and 90% points. Its count includes its share of the bonds, so a formally empty shell has one too.", "What a shell has below the lowest energy that is counted, as in the 2s bands of N, O and F, is left out, so its count can be short.", "Energies are from the Fermi level, and states are counted down to −12 eV, or −17 for Ba 5p and Bi 6s. A shell may have gaps between its marks, so its centre is a mean and needn't be a level. Weight in a distant band can pull a mark far out, and the centre too.", "The U lowers the filled states of the shell that it acts on and raises the empty ones, so these figures depend on its size.", "Densities of states are of both spins, and are converged to about 5%, except beside narrow peaks and in dips. Those at the Fermi level are averaged over about 0.1 eV, so beside a steep edge they take in its tail.", "The rest of the states lies in shells that aren't named, such as most elements' outer s, or in no orbital, as between the atoms. Most metals' empty p shells aren't projected on, so their neighbours' counts and shares take in part of that weight.", "The empty d shell of Ba is projected on for the shares, and not for the counts.", "The d shell of Ba is wide enough to take in part of the neighbours' states, so its weight at the Fermi level can be too high.", "These states are calculated without spin–orbit coupling, which would split Ba 5p and Bi 6p.", "The remaining notes are on the crystal's structure and ground state.", "r²SCAN+U can choose the wrong magnetic order, or give one to a crystal that really has none."], "caution": "The crystal's structure or ground state is in some doubt; see the notes after the results.", "values": {"filled_shells": {"Ba 5p": {"electrons_per_atom": 5.9, "centre_eV": -12.06, "lower_mark_eV": -12.1, "upper_mark_eV": -10.9}, "Bi 6s": {"electrons_per_atom": 1.4, "centre_eV": -9.17, "lower_mark_eV": -11.1, "upper_mark_eV": -1.2}, "Bi 6p": {"electrons_per_atom": 1.2, "centre_eV": -5.02, "lower_mark_eV": -6.4, "upper_mark_eV": -2.8}, "Cu 3d": {"electrons_per_atom": 9.2, "centre_eV": -4.25, "lower_mark_eV": -6.0, "upper_mark_eV": -2.6}, "O 2p": {"electrons_per_atom": 5.0, "centre_eV": -3.5, "lower_mark_eV": -6.4, "upper_mark_eV": -1.6}}, "states_at_the_fermi_level_per_eV_per_atom": 0.12, "mean_states_per_eV_per_atom_in_ranges_from_the_fermi_level": {"−1.5 to 0 eV": 0.23, "−0.3 to 0 eV": 0.16, "0 to 0.3 eV": 0.18, "0 to 1.5 eV": 0.2}, "shares_at_the_fermi_level_percent": {"O 2p": 60, "Bi 6s": 21, "Cu 3d": 10, "Bi 6p": 4, "the rest": 5}, "states_at_the_fermi_level_per_eV_per_atom_of_its_element": {"Ba 5d": 0.005, "Bi 6s": 0.12, "Bi 6p": 0.021, "Cu 3d": 0.076, "O 2p": 0.12}}, "structure": {"cell": {"a": 8.152}, "sites": [["Ba", "2a", 0, 0, 0], ["Bi", "8c", 0.25, 0.25, 0.25], ["Cu", "6b", 0, 0.5, 0.5], ["O", "24g", 0, 0.1621, 0.32]], "relaxed_in": "r²SCAN+U (U = 3 eV on Cu)", "starting_structure": "a calculated one from the Alexandria database"}, "ground_state": {"method": "r²SCAN+U", "program": "our DFT code", "energy_above_hull_meV_per_atom": 68, "magnetic_order": "antiferromagnetic"}, "notes_on_the_results": {"notes": ["Within 1.5 eV of the Fermi level the density of states, per eV and atom and averaged over about 0.1 eV, is highest (0.56) at −1.35 eV. It stays above half of that from −1.48 to −1.18 eV. Within 1.5 eV of the Fermi level it is lowest (0.076) at +0.95 eV.", "The remaining notes are on the crystal's structure and ground state.", "The electrons with a U may settle in several states, and this is the lowest that a search found in this cell.", "The crystal comes out as a metal with its U, which suits insulators: a U favours moments, and an order of charges or orbitals that would open a gap can be missed."]}, "run_times": {"this_property": ["Our DFT code, r²SCAN+U single point with density of states, 2 runs (40 atoms, 5×5×5 k-mesh, 8×8×8 k-mesh for the density of states, spin-polarised): 80 s to 1.7 min each on 16 vCPUs.", "Of these, the runs added for the analysis of the shells (methods run: r²SCAN+U) used 27 vCPU-minutes.", "Of these, the runs added for the analysis of the Fermi level (methods run: r²SCAN+U) used 21 vCPU-minutes.", "A calculation may also rest on runs that weren't added for it."]}}